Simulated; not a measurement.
{"formula": "Rb5VO4F2", "space_group": "Amm2", "property": "effective masses", "method": {"name": "r²SCAN without spin–orbit coupling or phonons, as the bare bands' conductivity masses, averaged over each edge's carriers at 300 K", "program": "The DFT code and BoltzTraP2 26.3.1", "known_error": "We have no test on bands as narrow as its holes', whose masses depend strongly on the functional, and whose real carriers often hop as small polarons, while in our tests the electrons' masses of 12 semiconductors were 8% off HSE06's."}, "notes": ["A carrier's mass is the harmonic mean over directions.", "The distance to the next band is the least at one k-point, among the states within 0.1 eV of the edge.", "Values are capped at 50 mₑ. A heavier mass is only rough, and the interpolation's noise can make it far too light.", "Coordinates of k are in the reciprocal axes of the conventional cell.", "The remaining notes are on the crystal's structure and ground state.", "In a chromate or an alkali metal's vanadate, the gap in r²SCAN can be too wide, as four were by 15 to 23% in our tests."], "values": {"electron_mass_mₑ": 0.72, "electron_masses_by_direction_mₑ": {"along b": 0.66, "along c": 0.68, "along a": 0.86}, "electron_density_of_states_mass_mₑ": 0.71, "effective_density_of_conduction_states_at_300_K_per_cm3": 1.5e+19, "conduction_bottom_at": "Γ", "distance_to_the_next_conduction_band_eV": 0.26, "hole_mass_mₑ": 5.8, "hole_masses_by_direction_mₑ": {"along a": 2.0, "along c": "over 50", "along b": "over 50"}, "hole_density_of_states_mass_mₑ": 16, "effective_density_of_valence_states_at_300_K_per_cm3": 1.5e+21, "valence_top_at": "zone-boundary point k = (0, 0.5, 0.5)", "distance_to_the_next_valence_band_eV": 0.01}, "structure": {"cell": {"a": 8.027, "b": 9.887, "c": 6.507}, "sites": [["Rb", "2a", 0, 0, 0], ["Rb", "8f", 0.2654, 0.1843, 0.4825], ["V", "2b", 0.5, 0, 0.9796], ["O", "4c", 0.3253, 0, 0.1329], ["O", "4e", 0.5, 0.1403, 0.8232], ["F", "4d", 0, 0.2248, 0.7409]], "relaxed_in": "r²SCAN", "starting_structure": "a calculated one from the Alexandria database"}, "ground_state": {"method": "r²SCAN", "program": "dft", "energy_above_hull_meV_per_atom": 38, "magnetic_order": "none"}, "notes_on_the_results": {"notes": ["The valence band comes within 0.02 eV of its top at Γ too.", "Holes, whose edge lies at the zone-boundary point k = (0, 0.5, 0.5): 1.96 mₑ along a, 190 along c and 200 along b, with a harmonic mean of 5.75. Their band comes within 0.02 eV of that edge at Γ, where the gap counts as direct. Their density-of-states mass, with all bands and valleys, is 15.5 mₑ. At the edge's own wavevector, the next band lies 0.14 eV lower. Among the states within 0.1 eV of the edge, that vertical distance falls to about 0.01 eV."]}, "run_times": {"this_property": ["r²SCAN single point with band energies, 3 runs (12 atoms, 45 k-points): from 7 s (bands at 1 k-point) to 37 s (bands at 57 k-points) on 4 vCPUs (Intel Xeon), summing to 73 s.", "r²SCAN single point with band energies, 3 runs (12 atoms, 45 k-points): from 14 s (bands at 320 k-points) to 44 s (bands at 287 k-points) on 16 vCPUs, summing to 85 s.", "BoltzTraP2, band interpolation and Boltzmann transport (12 atoms, 6 bands, 356 irreducible k-points): 5 s on 4 vCPUs (AMD EPYC).", "Together these used 28 vCPU-minutes."]}}